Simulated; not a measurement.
{"formula": "NaLaP2O7", "space_group": "Pnma", "property": "lattice thermal conductivity", "of": {"temperature_K": 300}, "method": {"name": "harmonic phonons by finite displacements in r²SCAN", "program": "Our DFT code for the forces and phonopy 4.13 for the interpolation, with our own scripts for the force constants and sums", "known_error": "In our tests of r²SCAN, 11 of 136 crystals with a measured structure had an imaginary mode, and in 7 crystals whose lowest mode was at 20i to 73i cm⁻¹, VASP's lay within 9 cm⁻¹ of it."}, "notes": ["The remaining notes are on the crystal's structure and ground state.", "The gap in r²SCAN is typically 20 to 30% too narrow, by our tests."], "caution": "Some of these results are doubtful; see the notes after them.", "structure": {"cell": {"a": 8.654, "b": 5.324, "c": 12.733}, "sites": [["Na", "4c", 0.1203, 0.25, 0.0792], ["La", "4c", 0.1803, 0.25, 0.764], ["P", "4c", 0.0176, 0.25, 0.3194], ["P", "4c", 0.2681, 0.25, 0.4673], ["O", "4c", 0.0866, 0.25, 0.4362], ["O", "4c", 0.2697, 0.25, 0.5856], ["O", "4c", 0.3439, 0.25, 0.1746], ["O", "8d", 0.0735, 0.0094, 0.2659], ["O", "8d", 0.1583, 0.5148, 0.9216]], "relaxed_in": "r²SCAN", "starting_structure": "a calculated one from the Materials Project"}, "values": {"conductivity_W_per_m_K": null}, "ground_state": {"method": "r²SCAN", "program": "our DFT code", "energy_above_hull_meV_per_atom": 0, "magnetic_order": "none"}, "notes_on_the_results": {"notes": ["No conductivity was calculated, since the Boltzmann equation needs every phonon to be real.", "There are imaginary modes at 4 of the 8 wavevectors that were calculated. The lowest calculated mode is 49i cm⁻¹ at Γ. It has 61% of its kinetic energy on O, 23% on Na and 11% on La. O moves furthest. So the crystal would distort at 0 K, unless zero-point motion prevents it. Heat can make such a structure stable, which harmonic phonons can't show."]}, "run_times": {"this_property": ["Our DFT code, r²SCAN single point, 169 runs: from 16 s (44 atoms, 32 k-points) to 68 s (88 atoms, 16 k-points) on 16 vCPUs, summing to 1.9 h.", "Our DFT code, r²SCAN DFPT permittivity and Born charges with their ground state (44 atoms, 24 k-points, further k-points of its own for the field's response): 26 s on 16 vCPUs (AMD EPYC).", "phonopy, phonon spectrum and thermal properties from given force constants (44 atoms): 12 s on 4 vCPUs (AMD EPYC).", "phonopy, phonon density of states from given force constants (44 atoms): 3 s on 4 vCPUs (AMD EPYC).", "Together these used 30 vCPU-hours."]}}